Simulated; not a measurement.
{"step": "Al(CH3CH(CH2)CH3)3Cl* → Al(CH3CH(CH2)CH3)2Cl* + CH3CH(CH2)CH3*", "abbreviations": {"CH3CH(CH2)CH3": "isobutyl, C4H9"}, "face": "θ-CuAl₂(101)", "about": "Part of a network of reactions for the thermal atomic layer deposition of CuAl2 on itself. The slab was cut from the crystal at rev-vdW-DF2's lattice (a = 6.044, c = 4.870 Å), and is 6.3 Å thick, with its lowest 42% of atoms held and Al and Cu outermost. In rev-vdW-DF2 its surface energy is 20% above that of the lowest face that was tried, (001), at chemical potentials midway between those of the film's equilibria with its two neighbouring solids. In rev-vdW-DF2's tests of this slab with Cl, CO and an adatom, a finer k-mesh than the energies' moved an energy of adsorption by up to 0.03 eV (2.5%), a wider cell (where the site was the same) by 0.01 eV (1.1%), and more held layers by 0.11 eV (10.4%), where the percentages are of those energies' mean size. By rev-vdW-DF2's static energies this ending would take up more Al even at the film's Al-poor limit, so a lone fragment here binds to a face that would probably be partly covered. The film is taken to be this form of the crystal, though it may grow in another, or be amorphous.", "method": "Plane-wave PAW DFT in our DFT code. rev-vdW-DF2 made the structures and vibrations, from starts that learned potentials proposed, and r²SCAN+rVV10, optB88-vdW and RPBE are single points on those structures. optB88-vdW is close kin to rev-vdW-DF2, so their agreement shows little, and RPBE has no dispersion, so it binds large fragments too weakly. A star marks what is adsorbed. Each fragment is alone in its cell on a clean face, where a film that grows is crowded and rough. Energies are electronic, with no zero-point energy unless they say so. The slab is Al64Cu32, with its lowest 40 atoms held, in a cell of 1.88 nm² by 27.5 Å, with a dipole correction. Its k-mesh is 2×2 shifted for structures and 2×2 shifted for energies, which are extrapolated from a Gaussian smearing of 0.2 eV. Each energy had a search for lower electronic states. rev-vdW-DF2's also tested for a magnet, and the other methods have spin only where it found one. Wavenumbers are with the slab held still, so by the reduced mass the stretch of a bond to one of its atoms is too low, by up to about half where that atom is much the lighter. Reactants and products are each at their lowest found, and apart, from runs that aren't among those timed here. Atoms count as bonded within 1.22 times the sum of their covalent radii plus 0.1 Å, and hollows of different stacking aren't told apart.", "search": "The learned potential PET-MAD began 36 scans and 80 guesses with the bonds half made, and refined the lowest. Another learned potential climbed from 32 copies of the lowest tops. DFT tried 4 of the lowest paths, and a lower one may exist. Moves between sites and conformers are taken to be faster than the step. One calculator jumped between all these structures, which is the likely cause of any warning on its trajectory's energy.", "known_errors": ["Against 15 barriers of small molecules on Ru, Rh, Ir and NiAl, derived from measurements (three are those of functionals that match molecular beams, one of them RPBE), the mean absolute error was 0.41 eV (46% of the mean size) in rev-vdW-DF2, 0.50 (55%) in r²SCAN+rVV10, 0.35 (39%) in optB88-vdW and 0.16 (18%) in RPBE. On average rev-vdW-DF2 put the 7 from the gas 0.56 eV (77%) too low, the 5 splittings on the surface 0.29 eV (31%) too low and the 3 recombinations 0.28 eV (22%) too high. In rev-vdW-DF2, 29 differences between them of over 0.2 eV (0.87 on average) were 58% off, and 86% had the right sign. So rev-vdW-DF2 missed our pass mark (0.2 eV and 25%, with differences under 50% off and 85% right in sign). RPBE met it. Trends between faces are barely tested. No measured case had a halogen, a precursor or a large ligand, or was on Mo or a silicide.", "In all 26 whole reactions that were checked against tabulated enthalpies (of metal halides, carbonyls and RuO₄), all four methods put the way from the gaseous precursor to the film too far uphill, by a mean 1.6 to 1.9 eV a molecule (47% to 57% of the mean size). Their spread doesn't show this error, and how it's shared among the steps is unknown.", "A random 162 steps were searched again on PET-MAD alone, about three times as hard and from another seed. In rev-vdW-DF2 its top was over 0.1 eV lower (about 14% of a typical barrier) in 24, and that much higher in 11. Only 10 of the lower ones were converged saddles that lead to the products, and those were at most 0.5 eV lower.", "As a test of the program alone, VASP made r²SCAN+rVV10 single points on the same structures for 1099 steps of smaller fragments without spin. Its barriers differed from our DFT code's by a mean 0.004 eV (0.6% of their mean size), and by at most 0.03."], "outcome": "The top is a saddle that was converged on DFT's forces, with a negative curvature along its mode. DFT relaxations from its two sides gave the structures before and after it. Those could stop at 0.05 eV/Å, so either may be a shelf and no true minimum.", "top_above_the_reactants_eV": {"rev-vdW-DF2": 0.24, "r²SCAN+rVV10": 0.17, "optB88-vdW": 0.29, "RPBE": 0.5, "range": "0.33 eV, 110% of their mean size (0.12 eV without RPBE)"}, "reaction_energy_eV": {"rev-vdW-DF2": -0.85, "r²SCAN+rVV10": -1.05, "optB88-vdW": -0.75, "RPBE": -0.78, "range": "0.30 eV, 35% of their mean size (0.30 eV without RPBE)", "signs": "agree"}, "rates": {"about": "By transition-state theory, at kT/h over the highest in free energy of the top and the two sides, with no tunnelling, diffusion or count of equivalent paths. Where two fragments meet, a constant is per site, and is to be multiplied by both coverages. The adsorbate's atoms vibrate harmonically on a rigid slab, with imaginary modes and those under 50 cm⁻¹ raised to that, which understates the entropy of what is loosely bound.", "°C": [200, 300, 400], "forward": {"rev-vdW-DF2_zero_point_change_to_the_top_eV": 0.01, "rev-vdW-DF2_prefactor_over_the_top_at_300_°C_per_s": "1.2e+12", "log10_rate_constant_per_s": {"rev-vdW-DF2": [9.4, 9.9, 10.3], "r²SCAN+rVV10": [10.2, 10.5, 10.8], "optB88-vdW": [8.9, 9.5, 9.9], "RPBE": [6.7, 7.7, 8.4], "range": [3.5, 2.8, 2.4], "range_without_RPBE": [1.3, 1.0, 0.9]}}, "backward": {"rev-vdW-DF2_zero_point_change_to_the_top_eV": 0.01, "rev-vdW-DF2_prefactor_over_the_top_at_300_°C_per_s": "5.8e+11", "log10_rate_constant_per_s": {"rev-vdW-DF2": [0.1, 2.1, 3.6], "r²SCAN+rVV10": [-1.4, 0.9, 2.6], "optB88-vdW": [0.6, 2.6, 4.0], "RPBE": [-1.9, 0.5, 2.2], "range": [2.5, 2.1, 1.8], "range_without_RPBE": [2.0, 1.7, 1.4]}}}, "in_rev-vdW-DF2": {"apart": {"Al(CH3CH(CH2)CH3)3Cl*": "Cl to 1 Al", "Al(CH3CH(CH2)CH3)2Cl*": "Al to 1 Al and 1 Cu; Cl to 1 Al", "CH3CH(CH2)CH3*": "C to 1 Al"}, "along_the_path": {"before": {"eV_against_the_top_on_the_structures_mesh": -0.2, "parting_Al1–C2_Å": 2.02, "bonded": "Cl to 1 Al"}, "top": {"eV_against_the_top_on_the_structures_mesh": 0.0, "parting_Al1–C2_Å": 2.25, "bonded": "C to 1 Al; Cl to 1 Al"}, "after": {"eV_against_the_top_on_the_structures_mesh": -0.13, "parting_Al1–C2_Å": 3.2, "bonded": "C to 1 Al"}}, "at_the_top": {"bonds_to_the_slab_Å": {"C2–Al(s)": [2.16], "Cl41–Al(s)": [2.44]}, "own_bonds_Å": {"Al1–C2": 2.25, "C2–C5": 1.55, "C5–C7": 1.53, "C5–C11": 1.53, "Al1–C15": 1.98, "C15–C18": 1.54, "C18–C20": 1.53, "C18–C24": 1.53, "Al1–C28": 1.98, "C28–C31": 1.54, "C31–C33": 1.53, "C31–C37": 1.53, "Al1–Cl41": 2.38}, "bader_charge_e": -0.91, "bader_charges_e": {"Al1": 2.23, "C2": -0.88, "C5": 0.08, "C7": 0.02, "C11": 0.01, "C15": -0.67, "C18": 0.08, "C20": 0.02, "C24": 0.01, "C28": -0.68, "C31": 0.1, "C33": 0.02, "C37": 0.01, "Cl41": -0.85}, "work_function_eV": {"clean": 4.58, "with_it": 4.23}, "largest_move_of_a_slab_atom_Å": 0.61, "wavenumbers_cm-1": "250i 28 30 37 40 49 60 68 71 83 97 100 114 121 129 136 144 166 171 206 220 236 241 250 265 281 285 290 332 343 359 372 377 384 409 431 486 563 594 620 645 664 779 792 811 862 878 893 897 902 927 929 940 940 946 951 1003 1010 1021 1059 1097 1143 1144 1156 1164 1164 1172 1185 1192 1288 1302 1303 1309 1320 1326 1341 1343 1348 1352 1361 1363 1375 1385 1392 1423 1426 1429 1434 1435 1437 1446 1446 1448 1448 1453 1456 2786 2857 2869 2870 2889 2897 2907 2918 2919 2921 2922 2924 2928 2935 2965 2971 2974 2983 2989 2990 2995 2995 2996 3006 3011 3029 3038", "structure_Å": "Al1 0.00 0.00 3.62; C2 -1.62 -0.20 2.08; H3 -0.90 -0.98 1.78; H4 -1.31 0.85 2.05; C5 -2.97 -0.59 2.73; H6 -3.61 -1.08 1.96; C7 -2.86 -1.60 3.88; H8 -2.32 -1.18 4.74; H9 -3.87 -1.88 4.23; H10 -2.35 -2.52 3.56; C11 -3.73 0.66 3.19; H12 -3.82 1.41 2.38; H13 -3.23 1.14 4.04; H14 -4.75 0.39 3.50; C15 0.74 -1.65 4.43; H16 1.58 -1.22 5.01; H17 0.03 -2.04 5.19; C18 1.28 -2.82 3.59; H19 1.83 -2.41 2.72; C20 2.27 -3.68 4.38; H21 2.67 -4.50 3.77; H22 3.12 -3.07 4.74; H23 1.78 -4.12 5.27; C24 0.15 -3.71 3.05; H25 -0.54 -3.16 2.39; H26 0.55 -4.55 2.46; H27 -0.44 -4.13 3.88; C28 -0.33 1.52 4.85; H29 -1.37 1.37 5.21; H30 0.30 1.29 5.73; C31 -0.15 3.01 4.48; H32 -0.58 3.61 5.31; C33 1.33 3.40 4.36; H34 1.43 4.48 4.19; H35 1.88 3.14 5.28; H36 1.81 2.88 3.52; C37 -0.91 3.40 3.21; H38 -1.97 3.13 3.26; H39 -0.84 4.48 3.02; H40 -0.47 2.90 2.33; Cl41 1.77 0.47 2.11; Al(s) -2.21 0.06 0.01; Al(s) 1.88 1.59 -0.05"}}, "notes": ["Whatever has over nine atoms other than H is in a wider cell than the rest. Each energy is taken against its own cell's clean slab."], "run_times": ["a search for a fragment's poses with the learned potential PET-MAD (137 atoms): 1,355 s on 16 vCPUs (Intel Xeon).", "a search for a step's saddles with the learned potential PET-MAD (137 atoms): 5,113 s on 16 vCPUs (Intel Xeon).", "rev-vdW-DF2 search for a saddle and its ends in our DFT code, with the learned potential PET-MAD choosing the steps, 2 runs (137 atoms): 1,846 to 4,315 s each on 16 vCPUs (Intel Xeon).", "rev-vdW-DF2 relaxation of a slab in our DFT code (96 atoms): 142 s on 16 vCPUs (Intel Xeon).", "rev-vdW-DF2 single point on a slab in our DFT code, with a search for lower electronic states, 3 runs (96 to 137 atoms): 43 to 300 s each on 16 vCPUs (AMD EPYC, Intel Xeon).", "r²SCAN+rVV10 single point on a slab in our DFT code, with a search for lower electronic states, 2 runs (96 to 137 atoms): 149 to 154 s each on 16 vCPUs (AMD EPYC).", "optB88-vdW single point on a slab in our DFT code, with a search for lower electronic states, 2 runs (96 to 137 atoms): 51 to 55 s each on 16 vCPUs (AMD EPYC, Intel Xeon).", "RPBE single point on a slab in our DFT code, with a search for lower electronic states, 2 runs (96 to 137 atoms): 25 to 40 s each on 16 vCPUs (AMD EPYC).", "searches for saddles and their ends with a learned potential, and not DFT (137 atoms): 22 s on one shared H100.", "rev-vdW-DF2 force constants of an adsorbate by finite differences in our DFT code, 7 runs (137 atoms): 810 to 2,163 s each on 16 vCPUs (AMD EPYC, Intel Xeon)."]}